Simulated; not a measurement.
{"formula": "C5H6IN3O2", "space_group": "P2_12_12_1", "property": "relaxed structure and formation energy", "method": {"name": "r²SCAN+rVV10", "program": "dft", "known_error": "On molecular and organic crystals with hydrogen in our tests, none with a Hubbard U, it put 14 formation energies 0.1 eV per atom below their measured enthalpies, and made volumes 5% too small, on average. Its competing phases and elements may have used any of our builds. Put on one zero, their energies agreed within 0.13 meV per atom in nine of ten, but about one magnetic run in fifty ended in another state."}, "notes": ["The values with spin–orbit coupling rest on a further run, with no atom moved. All the others leave it out.", "The hull is built from a list of measured and predicted phases of these elements, in the same method. Most of those were relaxed by a learned potential and then loosely by DFT, which in a few left the potential's cell as it was.", "The formation energy leaves out zero-point energy, which matters with so much hydrogen, and in our tests those of compounds rich in N–H bonds lay 0.06 to 0.19 eV per atom below their measured enthalpies.", "The cohesive energy is relative to free atoms, and not to free molecules.", "An organic compound can lie far above the hull and still keep, since its bonds change only over high barriers.", "The groups are judged by their atoms' distances, and leave out bonds to metals.", "A label such as C1 counts that element's sites, in the structure's order.", "The formation energy is relative to graphite, H₂ molecules, O₂ molecules, N₂ molecules and solid I₂.", "Our list of phases has no other structure of this formula, so none was compared.", "With spin–orbit coupling a gap in r²SCAN+rVV10 is usually too narrow, so it needn't be nearer the real one than the gap without."], "caution": "Some of these results are doubtful; see the notes after them.", "values": {"formation_energy_eV_per_atom": -0.152, "energy_above_hull_meV_per_atom": 359, "cohesive_energy_eV_per_atom": 4.51, "band_gap_eV": 1.71, "gap_is_direct": false, "least_direct_gap_eV": 1.74, "density_g_per_cm3": 2.19, "volume_Å3_per_atom": 11.91, "magnetic_order": "none", "formation_energy_with_spin_orbit_eV_per_atom": -0.15, "band_gap_with_spin_orbit_eV": 1.51, "least_direct_gap_with_spin_orbit_eV": 1.51, "covalent_groups_of_non_metals_per_formula_unit": {"C5H6N3O2": 1}, "dimensions_of_bonding": 0, "is_polar": false, "nearest_neighbours_Å": {"H–N": 1.01, "C–H": 1.08, "O–N": 1.23, "C–N": 1.32, "C–C": 1.37, "H–I": 2.45}, "neighbours": {"C1": "1 H at 1.08 Å, 1 N at 1.34 Å and 1 C at 1.37 Å (N–C–C 121°)", "C2": "2 C at 1.38 and 1.42 Å and 1 N at 1.44 Å", "C3 and C4": "1 H at 1.08 Å and 2 C at 1.37 to 1.39 Å (C–C–C 118 to 120°)", "C5": "2 N at 1.32 and 1.36 Å and 1 C at 1.42 Å", "H1, H3 and H6": "1 C at 1.08 Å", "H2": "1 N at 1.04 Å, facing 1 I at 2.45 Å (N–H···I 165°)", "H4": "1 N at 1.02 Å, facing 1 I at 2.67 Å (N–H···I 152°)", "H5": "1 N at 1.01 Å, facing 1 O at 2.02 Å (N–H···O 119°)", "O1 and O2": "1 N at 1.23 Å", "N1": "2 O at 1.23 Å (123° apart) and 1 C at 1.44 Å", "N2": "1 H at 1.04 Å and 2 C at 1.34 and 1.36 Å (C–N–C 124°)", "N3": "2 H at 1.01 and 1.02 Å (120° apart) and 1 C at 1.32 Å", "I": "1 H at 2.45 Å"}, "lowest_mixture_of_other_formulas": [{"formula": "C3H3O3N3", "space_group": "C2/c", "share_of_atoms": 0.471, "formation_energy_eV_per_atom": -0.711, "structure_is_from": "the Materials Project"}, {"formula": "NH4I", "space_group": "P4/nmm", "share_of_atoms": 0.353, "formation_energy_eV_per_atom": -0.499, "structure_is_from": "the Materials Project"}, {"formula": "C", "share_of_atoms": 0.176}], "energy_above_that_mixture_meV_per_atom": 359}, "measured": ["Measured at 173 K: a = 6.702 Å, b = 9.243 Å and c = 13.476 Å (Journal of Materials Chemistry C, 2014; COD 7233888). The relaxed volume is 3.0% smaller. In the measured cell, the relaxed fractional coordinates put every atom but H within 0.09 Å of its measured place, and every H within 0.20 Å. A measured place of H is often rough, above all where it was found with X-rays, which hardly see H and put it too near the atom that it is bonded to.", "Measured: optical gap 2.53 eV (UV-Vis transmission cutoff).", "Measured: volume 12.28 Å³/atom (173 K, diffraction)."], "structure": {"cell": {"a": 6.681, "b": 8.924, "c": 13.584}, "sites": [["C", "4a", 0.0691, 0.0529, 0.3724], ["C", "4a", 0.097, 0.7904, 0.8184], ["C", "4a", 0.1129, 0.8473, 0.9126], ["C", "4a", 0.2181, 0.0726, 0.4406], ["C", "4a", 0.2487, 0.1864, 0.2481], ["H", "4a", -0.0081, 0.8281, 0.9641], ["H", "4a", 0.0258, 0.5895, 0.2697], ["H", "4a", 0.0694, 0.4949, 0.1117], ["H", "4a", 0.1303, 0.2001, 0.1108], ["H", "4a", 0.1353, 0.714, 0.6269], ["H", "4a", 0.2015, 0.0279, 0.514], ["O", "4a", 0.0672, 0.1229, 0.7804], ["O", "4a", 0.2227, 0.2082, 0.6522], ["N", "4a", 0.0755, 0.2022, 0.7064], ["N", "4a", 0.0878, 0.1077, 0.281], ["N", "4a", 0.2453, 0.2319, 0.1555], ["I", "4a", 0.2288, 0.5762, 0.4199]], "relaxed_in": "r²SCAN+rVV10", "before_relaxation": {"source": "a measured one from the Crystallography Open Database", "space_group": "P2_12_12_1", "cell": {"a": 6.702, "b": 9.243, "c": 13.476}, "sites": [["C", "4a", 0.0737, 0.0551, 0.3716], ["C", "4a", 0.0985, 0.7902, 0.815], ["C", "4a", 0.1091, 0.844, 0.9096], ["C", "4a", 0.2229, 0.0772, 0.4402], ["C", "4a", 0.2465, 0.1874, 0.2455], ["H", "4a", 0.0023, 0.8279, 0.9547], ["H", "4a", 0.0096, 0.5922, 0.2616], ["H", "4a", 0.0414, 0.5012, 0.1103], ["H", "4a", 0.1337, 0.2115, 0.1146], ["H", "4a", 0.1634, 0.7161, 0.6264], ["H", "4a", 0.2125, 0.0405, 0.5059], ["O", "4a", 0.0595, 0.1221, 0.7849], ["O", "4a", 0.2213, 0.208, 0.6582], ["N", "4a", 0.0717, 0.2016, 0.7116], ["N", "4a", 0.0894, 0.1089, 0.2798], ["N", "4a", 0.238, 0.2328, 0.1515], ["I", "4a", 0.235, 0.5695, 0.4182]]}}, "notes_on_the_results": {"notes": ["DFT reaches this structure both by itself and after a learned potential has taken the relaxation's first steps. No distortion of lower symmetry was looked for, except any that an order of spins or orbitals brings, so the crystal may be unstable against one.", "The strongest bonds, judged by their lengths, form separate C₅H₆O₂N₃ groups and single I atoms, and the shortest contact between those is H–I at 2.45 Å. Between atoms other than H it is C–O at 3.02 Å.", "No moments survive from a start with parallel spins.", "The band gap is indirect, from a point near k = (0.28, 0.29, 0) to Γ. The least direct gap lies at Γ. Here k is in the reciprocal axes of the conventional cell.", "Its band edges weren't searched for again with spin–orbit coupling, so its gap with that may be too wide.", "In our tests on crystals of molecules, so narrow a gap in r²SCAN+rVV10 was typically 25 to 40% narrower than HSE06's, which may itself be too narrow."]}, "run_times": {"relaxation_and_ground_state": ["The learned potential PET-MAD, first guess at the structure, which DFT may not use (68 atoms): 39 s on 4 vCPUs (Intel Xeon).", "r²SCAN+rVV10 single point, 3 runs (68 atoms): from 6 s (8 k-points) to 30 s (12 k-points, spin-polarised) on 16 vCPUs, summing to 52 s.", "r²SCAN+rVV10 relaxation, 5 runs (68 atoms): from 13 s (8 k-points, 7 steps) to 60 s (48 k-points, 2 steps) on 16 vCPUs, summing to 2.8 min.", "r²SCAN+rVV10 single point with band energies, 2 runs (68 atoms, 12 k-points): 34 s (bands at 19 k-points) and 56 s (bands at 51 k-points) on 16 vCPUs.", "r²SCAN+rVV10+SOC single point with band energies (68 atoms, 8 k-points, bands at 14 k-points): 49 s on 16 vCPUs (AMD EPYC).", "Together these used 98 vCPU-minutes."]}}